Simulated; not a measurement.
{"formula": "SrMnF6", "space_group": "R-3", "property": "infrared spectrum", "method": {"name": "r²SCAN+U (U = 1.7 eV on Mn), from the harmonic vibrations at Γ and the Born charges, with those charges from Berry phases, and with the electronic permittivity in HSE06", "program": "dft", "known_error": "In our tests of r²SCAN on 200 measured infrared and Raman lines of 41 crystals, half of the frequencies were within 1.6% and nine in ten within 7%, soft ones worst, but no intensity was compared with a measurement; none of those tests was on a magnet."}, "notes": ["In our tests HSE06's electronic permittivity was 5% below the measured one in MnO, and 7 to 25% below PBEsol+U's in four oxides.", "By symmetry, the optical modes are 3Ag + 3Eg, seen in Raman spectra alone; and 4Au + 4Eu, seen in infrared spectra alone.", "Only a few kinds of bond are examined in naming a mode's motion, so it may also stretch others.", "The lines are at their harmonic, transverse frequencies. Stability away from Γ wasn't calculated. Intensities are areas, averaged over directions and for a mole of the formula as it's written. A relative one has the largest as 100, and is null where symmetry forbids the line. Brackets give the direction of the field that is absorbed. Only the main shares of the kinetic energy are given.", "The remaining notes are on the crystal's structure and ground state.", "In our tests on five chlorides and bromides, the gap in r²SCAN with a U was up to 1.5 eV too narrow. We have tested no fluoride, whose gap may be several eV too narrow.", "r²SCAN+U can choose the wrong magnetic order, or give one to a crystal that really has none."], "caution": "The crystal's structure or ground state is in some doubt; see the notes after the results.", "structure": {"cell": {"a": 5.235, "c": 14.668}, "sites": [["Sr", "3a", 0, 0, 0], ["Mn", "3b", 0, 0, 0.5], ["F", "18f", -0.0306, 0.2644, 0.5718]], "relaxed_in": "r²SCAN+U (U = 1.7 eV on Mn)", "starting_structure": "a calculated one, made by putting other elements into a structure from the Materials Project or the Crystallography Open Database and relaxing it with the learned potential PET-OMat"}, "values": {"infrared_active_lines": 8, "strongest_line_cm-1": 595, "its_intensity_km_per_mol": 1205, "total_intensity_km_per_mol": 2334, "highest_polar_longitudinal_frequency_cm-1": 710, "lines": [{"frequency_cm-1": 103, "symmetry": "Eg", "relative_intensity": null, "raman_active": true, "kinetic_energy": "F 100%", "motion": "turns MnF₆ groups"}, {"frequency_cm-1": 121, "symmetry": "Au (∥ c)", "relative_intensity": 8, "raman_active": false, "kinetic_energy": "Sr 53%, F 42%"}, {"frequency_cm-1": 133, "symmetry": "Eu (⊥ c)", "relative_intensity": 15, "raman_active": false, "kinetic_energy": "Sr 57%, F 34%"}, {"frequency_cm-1": 159, "symmetry": "Ag", "relative_intensity": null, "raman_active": true, "kinetic_energy": "F 100%", "motion": "turns MnF₆ groups"}, {"frequency_cm-1": 218, "symmetry": "Eu (⊥ c)", "relative_intensity": 3, "raman_active": false, "kinetic_energy": "F 90%", "motion": "bends MnF₆ groups"}, {"frequency_cm-1": 261, "symmetry": "Au (∥ c)", "relative_intensity": 8, "raman_active": false, "kinetic_energy": "F 89%", "motion": "bends MnF₆ groups"}, {"frequency_cm-1": 300, "symmetry": "Ag", "relative_intensity": null, "raman_active": true, "kinetic_energy": "F 100%", "motion": "bends MnF₆ groups"}, {"frequency_cm-1": 310, "symmetry": "Eg", "relative_intensity": null, "raman_active": true, "kinetic_energy": "F 100%", "motion": "bends MnF₆ groups"}, {"frequency_cm-1": 325, "symmetry": "Au (∥ c)", "relative_intensity": 0, "raman_active": false, "kinetic_energy": "F 71%, Mn 27%", "motion": "bends MnF₆ groups"}, {"frequency_cm-1": 342, "symmetry": "Eu (⊥ c)", "relative_intensity": 7, "raman_active": false, "kinetic_energy": "F 77%, Mn 20%", "motion": "bends MnF₆ groups"}, {"frequency_cm-1": 517, "symmetry": "Eg", "relative_intensity": null, "raman_active": true, "kinetic_energy": "F 100%", "motion": "stretches Mn–F antisymmetrically"}, {"frequency_cm-1": 595, "symmetry": "Eu (⊥ c)", "relative_intensity": 100, "raman_active": false, "kinetic_energy": "F 54%, Mn 46%", "motion": "stretches Mn–F antisymmetrically"}, {"frequency_cm-1": 613, "symmetry": "Au (∥ c)", "relative_intensity": 53, "raman_active": false, "kinetic_energy": "F 54%, Mn 46%", "motion": "stretches Mn–F antisymmetrically"}, {"frequency_cm-1": 613, "symmetry": "Ag", "relative_intensity": null, "raman_active": true, "kinetic_energy": "F 100%", "motion": "stretches Mn–F symmetrically"}]}, "ground_state": {"method": "r²SCAN+U", "program": "dft", "energy_above_hull_meV_per_atom": 30, "magnetic_order": "ferromagnetic", "kind_of_order_is_decided_in_this_method": false}, "notes_on_the_results": {"notes": ["The Born charges, as means over directions and each element's atoms, are 2.65 for Sr, 3.57 for Mn and −1.04 for F. A line's dipole needn't follow from the mean Born charges, since their principal values run from −1.99 to −0.50 for F.", "The remaining notes are on the crystal's structure and ground state.", "The crystal lies 30 meV per atom above another structure of this formula, one built by analogy with a form of SrCrF₆, in space group R-3m.", "The magnetic order is undecided, since the lowest states are too close to rank with confidence.", "The gap depends on the order: in r²SCAN+U and on the same k-points, another state, with opposed spins and no net moment, has a gap that is 0.10 eV wider."]}, "run_times": {"this_property": ["r²SCAN+U finite-difference Γ-point phonons with their ground state (8 atoms, 98 k-points, spin-polarised): 31 s on 16 vCPUs (AMD EPYC).", "r²SCAN+U single point with Berry-phase polarisation, 9 runs (8 atoms, 5×5×5 k-mesh, spin-polarised): 5 to 12 s each on 4 vCPUs (AMD EPYC), summing to 97 s.", "HSE06 single point (8 atoms, 25 k-points, spin-polarised): 8 s on 16 vCPUs (AMD EPYC).", "HSE06 DFPT permittivity and Born charges with their ground state (8 atoms, 25 k-points, further k-points of its own for the field's response, spin-polarised): 48 s on 16 vCPUs (AMD EPYC).", "Together these used 30 vCPU-minutes."]}}